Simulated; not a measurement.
{"formula": "CdSnBi2", "space_group": "I-42d", "property": "plasma frequency and Fermi velocity", "method": {"name": "r²SCAN+rVV10", "program": "The DFT code and BoltzTraP2 26.3.1", "known_error": "In our tests on 28 metals, its plasma frequencies missed the measured ones by 13% in the median and were mostly too high, most of all in the magnets Fe and FeSn, at 1.7 and 2.6 times the measured."}, "notes": ["BoltzTraP2 interpolated the bands from 3520 irreducible k-points. The sums over the Fermi surface are at 300 K, without spin–orbit coupling. The plasma frequency is Drude's, unscreened. All electrons are taken to have one mean free path λ, which isn't calculated. Correlations that make electrons heavier are left out."], "caution": "Some of these results are doubtful; see the notes after them.", "structure": {"cell": {"a": 6.724, "c": 13.279}, "sites": [["Cd", "4a", 0, 0, 0], ["Sn", "4b", 0, 0, 0.5], ["Bi", "8d", 0.2459, 0.25, 0.125]], "relaxed_in": "r²SCAN+rVV10", "starting_structure": "a calculated one from the Alexandria database"}, "values": {"plasma_frequency_eV": 0.57, "rms_fermi_velocity_1e5_m_per_s": 3.47, "resistivity_times_mean_free_path_1e-16_ohm_m2": 575}, "ground_state": {"method": "r²SCAN+rVV10", "program": "dft", "energy_above_hull_meV_per_atom": 82, "magnetic_order": "none"}, "notes_on_the_results": {"notes": ["On their own k-mesh, these sums have 0.038 states per eV and atom at the Fermi level.", "The resistivity times λ is 570 × 10⁻¹⁶ Ω m² in the ab plane and 586 along c, with a harmonic mean of 575.", "In this method it has few carriers, whose number rests on a slight overlap of the bands, so these figures are only rough.", "The remaining notes are on the crystal's structure and ground state.", "The ground state's bands, in r²SCAN+rVV10, touch or overlap only slightly, and that functional can close a real gap.", "Spin–orbit coupling takes the ground state's density of states at the Fermi level from 0.04 to 0.12 per eV per atom."]}, "run_times": {"this_property": ["r²SCAN+rVV10 single point with band energies (8 atoms, 147 k-points, bands at 30 k-points): 23 s on 4 vCPUs (AMD EPYC).", "r²SCAN+rVV10 single point with band energies, 11 runs (8 atoms, 147 k-points): from 12 s (bands at 84 k-points) to 2.3 min (bands at 1,760 k-points) on 16 vCPUs, summing to 9.5 min.", "BoltzTraP2, band interpolation and Boltzmann transport, 5 runs (8 atoms, 4 bands): from 3 s (30 irreducible k-points) to 9 s (1,221 irreducible k-points) on 4 vCPUs (Intel Xeon), summing to 21 s.", "BoltzTraP2, band interpolation and Boltzmann transport (8 atoms, 4 bands, 3,520 irreducible k-points): 70 s on 32 vCPUs (AMD EPYC).", "Together these used 3.2 vCPU-hours."]}}